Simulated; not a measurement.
{"formula": "Y10Sn3Te3", "space_group": "P-62m", "property": "magnetic moments under pressure", "method": {"name": "r²SCAN, from cells of slightly less and more volume with the shape and atoms relaxed, at 0 K", "program": "dft", "known_error": "In our tests of r²SCAN on three strongly magnetic metals, the net moment's fall with pressure was within 12% of the measured one in two of them, but three times too small in YFe₂, and in 29 crystals whose d ln m/d ln V was 1 or more, another meta-GGA found no magnetic order in half, and typically differed by a factor of two in the rest."}, "notes": ["The values leave out spin–orbit coupling."], "caution": "The crystal's structure or ground state is in some doubt; see the notes after the results.", "values": {"log_moment_slope_with_log_volume": 2.59, "hydrostatic_bulk_modulus_GPa": 63.4}, "structure": {"cell": {"a": 9.021, "c": 6.341}, "sites": [["Y", "3f", 0.2471, 0, 0], ["Y", "3g", 0.7514, 0, 0.5], ["Y", "4h", "1/3", "2/3", 0.2489], ["Sn", "3f", 0.6118, 0, 0], ["Te", "3g", 0.3858, 0, 0.5]], "relaxed_in": "r²SCAN", "starting_structure": "a calculated one from the Alexandria database"}, "ground_state": {"method": "r²SCAN", "program": "dft", "energy_above_hull_meV_per_atom": 36, "magnetic_order": "ferromagnetic"}, "notes_on_the_results": {"notes": ["With 2% less and more volume (steps of 0.02 in ln V), and the shape and atoms relaxed, in the same magnetic order, the pressure changes by +1.32 and −1.22 GPa, which is a bulk modulus of 63.4 GPa. Each 1% of volume changes a by 0.30% and c by 0.41%.", "The integral of the spin density's size, which is 0.22 μB per atom, changes by −5.42% when squeezed and by +4.95% when stretched, so d ln m/d ln V is 2.59. The net moment changes by −0.160 and +0.144 μB per formula unit.", "The remaining notes are on the crystal's structure and ground state.", "DFT often gives a metal weak moments that the real one lacks, so this one's may not be real."]}, "run_times": {"this_property": ["r²SCAN relaxation in a fixed cell, 5 runs (16 atoms, 288 k-points, spin-polarised): from 48 s (2 steps) to 3.8 min (4 steps) on 16 vCPUs, summing to 10 min."]}}